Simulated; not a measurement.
{"formula": "PdPt2Ag6", "space_group": "C2/m", "property": "electric field gradients and quadrupole couplings", "method": {"name": "r²SCAN", "program": "dft", "known_error": "These runs use's own PAW data, which differ from the ground state's."}, "notes": ["The gradients are for atoms at rest. Vzz is the tensor's principal value of largest size. A site's number counts its element's sites in the structure's order.", "Spin–orbit coupling is left out, which can move the gradients at and beside Pt. In our tests it moved some heavy elements' by next to nothing, and Bi's in Bi₂Se₃ by over half.", "We haven't compared a gradient at Pt with measurement, so the known error doesn't cover it."], "caution": "Some of these results are doubtful; see the notes after them.", "structure": {"cell": {"a": 7.591, "b": 4.714, "c": 8.392, "beta": 96.54}, "sites": [["Pd", "2a", 0, 0, 0], ["Pt", "4i", 0.3323, 0, 0.5473], ["Ag", "4i", 0.0019, 0, 0.3351], ["Ag", "4i", 0.3317, 0, 0.8864], ["Ag", "4i", 0.3364, 0, 0.2187]], "relaxed_in": "r²SCAN", "starting_structure": "a calculated one from the Alexandria database"}, "values": {"sites": {"Pd": {"Vzz_1e21_V_per_m2": null}, "Pt": {"Vzz_1e21_V_per_m2": 2.91, "asymmetry": 0.87, "Vzz_axis": "towards a neighbouring Ag"}, "Ag1": {"Vzz_1e21_V_per_m2": -1.37, "asymmetry": 0.42}, "Ag2": {"Vzz_1e21_V_per_m2": -1.15, "asymmetry": 0.27}, "Ag3": {"Vzz_1e21_V_per_m2": -3.07, "asymmetry": 0.44}}}, "ground_state": {"method": "r²SCAN", "program": "dft", "energy_above_hull_meV_per_atom": 69, "magnetic_order": "none"}, "notes_on_the_results": {"notes": ["In 10²¹ V/m², Vzz comes out as −0.41 (asymmetry 0.09) at Pd. That isn't given as a value, since it changes much with the k-points.", "At Pt, a coarser mesh of k-points changes the gradient by 6%.", "By Löwdin's projections in the DFT code, Pt's d orbitals hold 9.23 electrons, and dxy + dx²−y² − (dxz + dyz)/2 − dz² is +0.01, with z along the axis of Vzz. These counts move charge from anions to cations, so they compare only between sites with like neighbours, and to about 0.03 electron. A positive imbalance makes Vzz more positive, but uneven p orbitals, which aren't counted, often outweigh it.", "The gradient at Pt is what is left of large parts that cancel.", "At Ag1, Ag2 and Ag3, a coarser mesh of k-points may change the gradient by up to a quarter, or by 0.04 × 10²¹ V/m² where it is small.", "Where the asymmetry is near 1, Vzz's sign and axis say little."]}, "run_times": {"this_property": ["r²SCAN single point with electric field gradients (9 atoms, 2,592 k-points): 23 s on 16 vCPUs (AMD EPYC).", "r²SCAN single point with electric field gradients on a coarser k-mesh as a check (9 atoms, 1,296 k-points): 2.5 min on 4 vCPUs (Intel Xeon).", "r²SCAN single point (9 atoms, 605 k-points): 20 s on 16 vCPUs (Intel Xeon).", "Together these used 22 vCPU-minutes."]}}